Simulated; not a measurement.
{"formula": "K2Cd(CN)4", "space_group": "Fd-3m", "property": "the elastic constants, and the bulk, shear and Young's moduli, in a hybrid", "method": {"name": "small strains in a hybrid, starting from the crystal as relaxed in B3LYP", "program": "dft", "run_in": "B3LYP", "as_run": ["The DFT code strained the relaxed crystal in B3LYP. Its stresses are corrected for a coarse k-mesh by runs of r²SCAN."], "in_general": "The crystal is strained slightly along each independent direction, in the hybrid that relaxed it and its own magnetic order. Each cell's atoms are relaxed on a coarse k-mesh, and r²SCAN's change of stress on a fine one corrects for that, except in a magnetic or correlated insulator, or where a strain nearly closes r²SCAN's gap. The moduli are Hill's means at 0 K. The DFT code relaxes the crystal and each strained cell's atoms, and gives the stresses. Our own scripts combine them and fit the constants."}, "notes": ["The DFT code strained the relaxed crystal in B3LYP. Its stresses are corrected for a coarse k-mesh by runs of r²SCAN."], "values": {"bulk_modulus_in_GPa": 15, "shear_modulus_in_GPa": 4, "Young's_modulus_in_GPa": 11}, "structure": {"origin_choice": 2, "cell": {"a": 13.074}, "sites": [["K", "16c", 0, 0, 0], ["Cd", "8b", 0.375, 0.375, 0.375], ["C", "32e", 0.2762, 0.2762, 0.2762], ["N", "32e", 0.2251, 0.2251, 0.2251]], "relaxed_in": "B3LYP", "starting_structure": "a calculated one from the Materials Project"}, "notes_on_the_results": {"notes": ["Elastic constants in GPa (atoms relaxed under strains of about 1%): C₁₁ = 20.9, C₁₂ = 11.7, C₄₄ = 3.3.", "A polycrystal, by Hill's mean: bulk modulus 14.8 GPa, shear modulus 3.8 GPa, Young's modulus 10.5 GPa, Poisson's ratio 0.38.", "Held at the hybrid's lattice and not its own, and with its atoms relaxed, r²SCAN gives a bulk modulus of 12.7 GPa and a shear modulus of 3.5 GPa."]}, "run_times": {"this_calculation": ["r²SCAN relaxation in a fixed cell for the elastic constants, 3 runs (22 atoms, 4×4×4 k-mesh): from 10 s (4 steps) to 53 s (5 steps) on 16 vCPUs (AMD EPYC), summing to 78 s.", "B3LYP relaxation in a fixed cell for the elastic constants, 2 runs (22 atoms, 2×2×2 k-mesh): 16 s (3 steps) and 19 s (2 steps) on 16 vCPUs.", "r²SCAN single point for the elastic constants, 4 runs (22 atoms): from 10 s (2×2×2 k-mesh) to 24 s (4×4×4 k-mesh) on 4 vCPUs (Intel Xeon), summing to 69 s.", "Together these used 35 vCPU-minutes."]}}